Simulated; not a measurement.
{"formula": "BaVF6", "space_group": "P-1", "property": "relaxed structure and formation energy", "method": {"name": "r²SCAN+U (U = 1 eV on V)", "program": "dft", "known_error": "On oxides and halides with a U in our tests, it missed measured formation enthalpies by 0.03 eV per atom and volumes by 1% on average. Its competing phases and elements may have used any of our builds. Put on one zero, their energies agreed within 0.13 meV per atom in nine of ten, but about one magnetic run in fifty ended in another state."}, "notes": ["A learned potential took the relaxation's first steps, and DFT finished it. No distortion of lower symmetry was looked for, except any that an order of spins or orbitals brings, so the crystal may be unstable against one.", "The hull is built from a list of measured and predicted phases of these elements, in the same method. Most of those were relaxed by a learned potential and then loosely by DFT, which in a few left the potential's cell as it was.", "The energies of the metals with a U, and of O₂, F₂ and Cl₂, each have a shift that is fitted to measured formation enthalpies.", "In our tests on fluorides of Cr and Co, the method favoured the metal's higher valence by about 0.2 eV per metal atom, which bears on the energy above the hull.", "A label such as F1 counts that element's sites, in the structure's order.", "The formation energy is relative to bcc Ba, V's fitted energy and F₂'s fitted energy.", "In our tests on five chlorides and bromides, the gap in r²SCAN with a U was up to 1.5 eV too narrow. We have tested no fluoride, whose gap may be several eV too narrow.", "r²SCAN+U can choose the wrong magnetic order, or give one to a crystal that really has none.", "A U can give moments to a compound with one d electron that really has none, as it does the metal SrVO₃, and VO₂, whose ions really pair.", "With a U, an order of the d orbitals can distort a crystal far more than it really does."], "caution": "Some of these results are doubtful; see the notes after them.", "structure": {"cell": {"a": 4.8, "b": 4.819, "c": 4.965, "alpha": 97.98, "beta": 98.12, "gamma": 98.08}, "sites": [["Ba", "1a", 0, 0, 0], ["V", "1h", 0.5, 0.5, 0.5], ["F", "2i", 0.1991, 0.2696, 0.5763], ["F", "2i", 0.2604, 0.5737, 0.1971], ["F", "2i", 0.4234, 0.8065, 0.7354]], "relaxed_in": "r²SCAN+U (U = 1 eV on V)", "before_relaxation": {"source": "a calculated one, made by putting other elements into a structure from the Materials Project or the Crystallography Open Database and relaxing it with the learned potential PET-OMat", "space_group": "R-3", "cell": {"a": 7.503, "c": 7.287}, "sites": [["Ba", "3a", 0, 0, 0], ["V", "3b", 0, 0, 0.5], ["F", "18f", 0.0887, 0.2288, 0.6562]]}}, "values": {"formation_energy_eV_per_atom": -3.565, "energy_above_hull_meV_per_atom": 0, "band_gap_eV": 1.34, "gap_is_direct": false, "least_direct_gap_eV": 1.41, "density_g_per_cm3": 4.52, "volume_Å3_per_atom": 13.89, "magnetic_order": "ferromagnetic", "kind_of_order_is_decided_in_this_method": false, "net_moment_μB_per_formula_unit": 1.0, "dimensions_of_bonding": 3, "is_polar": false, "nearest_neighbours_Å": {"V–F": 1.81, "Ba–F": 2.77}, "neighbours": {"Ba": "12 F at 2.77 to 2.94 Å", "V": "6 F (2 at 1.81, 2 at 1.86 and 2 at 1.87 Å) [VF₆ octahedron, angles 87 to 93°]", "F1": "1 V at 1.81 Å and 2 Ba at 2.83 and 2.94 Å", "F2": "1 V at 1.87 Å and 2 Ba at 2.77 and 2.85 Å", "F3": "1 V at 1.86 Å and 2 Ba at 2.77 and 2.86 Å"}, "shortest_distances_of_other_pairs_Å": {"Ba–V": 3.57}, "lowest_mixture_of_other_formulas": [{"formula": "BaV2F12", "space_group": "C2", "share_of_atoms": 0.469, "formation_energy_eV_per_atom": -3.133, "structure_is_by_analogy": true}, {"formula": "BaVF5", "space_group": "P2_12_12_1", "share_of_atoms": 0.438, "formation_energy_eV_per_atom": -3.684, "structure_is_by_analogy": true}, {"formula": "BaF2", "space_group": "Fm-3m", "share_of_atoms": 0.094, "formation_energy_eV_per_atom": -4.197, "structure_is_from": "the Materials Project"}], "energy_above_that_mixture_meV_per_atom": -91}, "notes_on_the_results": {"notes": ["The lowest orders that were compared lie within 1 meV per magnetic atom of each other, so in this method the crystal would order only below about 10 K, if at all, unless other pairs of spins couple more strongly.", "The crystal's relaxation began in space group R-3 with 8 atoms in the primitive cell, and didn't keep that symmetry.", "Through its 12 F, Ba shares faces with 2 V, edges with 6 Ba, and corners with 6 V. Through its 6 F, V shares faces with 2 Ba, and corners with 6 Ba.", "Another structure of this formula, one built by analogy with a form of BaCrF₆, in space group R-3m, lies 1 meV per atom above the crystal, which counts as a tie, and has nearly the same volume.", "The magnetic order is undecided, since the lowest states are too close to rank with confidence.", "The gap depends on the order: in r²SCAN+U and on the same k-points, another state, with opposed spins and no net moment, has a gap that is 0.11 eV wider.", "Occupations of the d shells' natural orbitals, out of 1 for each spin, with U = 1 eV on V: V, majority 0.99, 0.31, 0.27, 0.19 × 2 and minority 0.27, 0.26, 0.16 × 2, 0.12.", "The electrons with a U may settle in several states, and this is the lowest that a search found in this cell. The orbitals with a U have less symmetry than the starting structure, and the atoms were free to follow.", "The band gap is indirect, from the zone-boundary point k = (0, 0.5, 0) to the zone-boundary point k = (0.5, −0.5, 0). Both edges of the gap belong to the majority spin. The least direct gap within one spin lies at the zone-boundary point k = (0.5, −0.5, 0). Here k is in the reciprocal axes of the conventional cell."]}, "run_times": {"relaxation_and_ground_state": ["r²SCAN+U single point, 20 runs: from 6 s (8 atoms, 60 k-points, light settings) to 18 s (16 atoms, 32 k-points, spin-polarised, light settings) on 4 vCPUs (AMD EPYC), summing to 4.2 min.", "r²SCAN+U single point (16 atoms, 196 k-points, spin-polarised): 28 s on 16 vCPUs (AMD EPYC).", "r²SCAN+U search for the lowest filling of the orbitals, 3 runs (8 atoms, 3×3×3 k-mesh, spin-polarised, light settings): 12 to 44 s each on 4 vCPUs (AMD EPYC), summing to 83 s.", "r²SCAN+U relaxation (8 atoms, 100 k-points, spin-polarised, 7 steps): 30 s on 4 vCPUs (AMD EPYC).", "r²SCAN+U relaxation, 4 runs (8 atoms, spin-polarised): from 13 s (96 k-points, 7 steps) to 59 s (392 k-points, 2 steps) on 16 vCPUs (AMD EPYC), summing to 2.7 min.", "r²SCAN+U single point with band energies, 3 runs (8 atoms, 392 k-points, spin-polarised): from 11 s (bands at 15 k-points) to 20 s (bands at 306 k-points) on 16 vCPUs (AMD EPYC), summing to 45 s.", "Together these used 87 vCPU-minutes."]}}